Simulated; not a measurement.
{"formula": "Tl3ErBi2Se6", "space_group": "C2/m", "property": "band gap", "method": {"name": "HSE06, without phonons or spin–orbit coupling", "program": "Our DFT code (and our DFT code for the ground state's spin–orbit coupling)", "known_error": "We have no test on a narrow gap among heavy atoms with 4f electrons in the core, and in our tests on 56 compounds of Tl, Pb or Bi, HSE06 without spin–orbit coupling missed the measured gap by 0.5 eV on average, and was usually too wide."}, "notes": ["Real 4f levels can lie within the gap, and absorb light below it.", "Coordinates of k are in the reciprocal axes of the conventional cell.", "The remaining notes are on the crystal's structure and ground state.", "Er is calculated as trivalent, with its 4f electrons held in the core, so their moment and levels are left out. Its PAW file is pslibrary's, regenerated with an added f projector that was set by agreement with VASP.", "The ground state's two gaps alone don't show whether spin–orbit coupling has inverted the bands."], "caution": "Some of these results are doubtful; see the notes after them.", "values": {"band_gap_eV": 1.19, "gap_type": "indirect", "valence_top_at": "zone-boundary point k = (0, 0, 0.5)", "conduction_bottom_at": "zone-boundary point k = (0, 1, 0)", "least_direct_gap_eV": 1.61, "least_direct_gap_at": "zone-boundary point k = (0, 1, 0)", "band_gap_with_spin_orbit_eV": null}, "structure": {"cell": {"a": 7.278, "b": 12.61, "c": 7.968, "beta": 107.71}, "sites": [["Tl", "2a", 0, 0, 0], ["Tl", "4g", 0, 0.3319, 0], ["Er", "2d", 0, 0.5, 0.5], ["Bi", "4h", 0, 0.1663, 0.5], ["Se", "4i", 0.2475, 0, 0.7128], ["Se", "8j", 0.232, 0.3382, 0.712]], "relaxed_in": "r²SCAN+rVV10", "starting_structure": "a calculated one from the Alexandria database"}, "ground_state": {"method": "r²SCAN+rVV10", "program": "Our DFT code, and our DFT code for spin–orbit coupling", "energy_above_hull_meV_per_atom": 3, "band_gap_eV": 0.95, "band_gap_with_spin_orbit_eV": 0.53, "magnetic_order_without_4f_moments": "none"}, "notes_on_the_results": {"notes": ["The gap with spin–orbit coupling isn't calculated in HSE06, since the build that ran it can't add the coupling with 4f electrons in the core. The change that the coupling makes in the ground state's gap can't stand in for HSE06's, since that gap is closed or may be inverted.", "Spin–orbit coupling, which is left out, may narrow this gap, or close or invert one so narrow.", "The remaining notes are on the crystal's structure and ground state.", "The earlier builds can't add it with PAW files that hold 4f electrons in the core. The two runs' gaps are 0.53 eV with the coupling and 0.95 eV without it."]}, "run_times": {"this_property": ["Our DFT code, HSE06 single point with band energies (12 atoms, 45 k-points, bands at 6 k-points): 6.3 min on 16 vCPUs (Intel Xeon)."]}}